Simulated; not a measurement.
{"property": "core-level binding energies and their shifts (XPS)", "surface": "α-cristobalite SiO₂(101) with 4.9 single silanols per nm²", "species": "What this step leaves on the surface.", "step": "Alkene elimination, on α-cristobalite SiO₂(101) with 4.9 single silanols per nm²: first Hf(NEt₂)₄ binds at O–H and loses NEt₂ as HNEt₂; and in this step the grafted group's NEt₂ loses an alkene", "equation": "O–Hf(NEt₂)₃* → O–Hf(NHEt)(NEt₂)₂* + CH₂=CH₂", "notation": "A star marks what is bound to the surface. The atoms before a grafted atom count the surface's hydrogens that its ligands have taken, and it may be bonded to more. NEt₂ is diethylamido.", "molecules": ["Hf(NEt₂)₄, tetrakis(diethylamido)hafnium"], "structure_from": "r²SCAN+rVV10 in our DFT code relaxed it, after a search with a learned potential. Nothing here shows that the step occurs, and the product may have lower forms.", "series": ["Core levels after a step on α-cristobalite SiO₂(101) with 4.9 single silanols per nm²: first M(NEt₂)₄ binds at O–H and loses NEt₂ as HNEt₂; and in this step the grafted group's NEt₂ loses an alkene, changing the central atom M", "Core levels after a step on α-cristobalite SiO₂(101) with 4.9 single silanols per nm²: first HfL₄ binds at O–H and loses L as HL; and in this step the grafted group's L loses an alkene, changing the ligand L"], "slab": "The slab was cut from the bulk crystal, with two sheets of tetrahedra. Its lowest layers are held at the bulk's places, and their cut bonds are capped with H. Its top was annealed with the learned potential PET-MAD-S 1.6, and r²SCAN+rVV10 then chose among several forms. Here its cell has 64 O, 32 Si, 41 H, Hf, 10 C and 3 N in all, on 1.63 nm², which makes 0.61 of the added species per nm².", "definition": "A binding energy is the energy that takes one electron out of that atom's core shell, with the other electrons relaxed and the nuclei held, as in the main line of an X-ray photoelectron spectrum (XPS). It counts from the clean face's vacuum level, with the substrate's own lines held where they are on the clean face, as spectra are aligned in practice. A measured spectrum counts from the sample's Fermi level, and so lies several eV lower, so it's the distances between the lines here, the substrate's included, that compare with one. A shift is this line less the other, so that a positive one is a higher binding energy. Its initial-state part is the change in the depth of the shell's Kohn–Sham level without a hole, and its final-state part is the rest, which is negative where the hole is better screened. Satellites, multiplets and vibrations are left out.", "method": "Plane-wave PAW DFT in VASP 6.6.1, in r²SCAN, HSE06 and PBEsol, all on that one structure, with a cutoff of 450 eV, real-space projectors, Gaussian smearing of 0.05 eV, the Γ point, and the Coulomb kernel cut off across the vacuum. The PAW files are O, Si_GW, H, Hf_sv_GW, C and N_GW. Each energy is the difference of two self-consistent total energies, with and without the hole (ΔSCF). The hole is spherical and has no spin, and the rest of the core is frozen. The runs have no spin. The electron leaves the slab. Our own classical correction turns the thin slab, with a hole in every cell, into a thick solid with one hole. It treats the hole as a charge in a layered dielectric (after Komsa and Pasquarello, Phys. Rev. Lett. 110, 095505, 2013), whose permittivity is the slab's own answer to a field in r²SCAN. With a hole the bands' fillings are held, with few or no empty bands, so VASP's warnings of too few bands and of their order are expected. The energy is minimised until a step gains under 3 meV, or for at most 16 steps (twice, if those still gain over 30), in PBEsol from the ground state's orbitals, and then in each other functional from the last one's. That aims at the state which grows out of the ground state, though where the hole pulls an empty level down, electrons can drift into it. Charges are Bader's, from critic2, and count the hole's own. They're only a rough guide to a shift, since a hole makes its atom's basin swell, and the border between two atoms of one element moves easily. So a species' gain of Bader electrons overstates what the hole draws from the slab, most of all where its atom is bonded to the surface. A bond here is a distance within about 0.4 Å of the sum of two covalent radii.", "scale": "The calculation gives only differences, so each functional is made to match one measured line of each element, which no shift depends on: Hf 4f7/2 at 14.2 eV from the Fermi level in hafnium (as given by the X-Ray Data Booklet), with HSE06 made to match r²SCAN on HfCl4 gas instead; N 1s at 405.52 eV in NH3 gas (as given by Jana and Herbert, 2023); C 1s at 290.84 eV in CH4 gas (as given by Wang and Chong, 2025); O 1s at 539.9 eV in H2O gas (as given by Ozaki et al., 2016); Si 2p3/2 at 107.1 eV in SiH4 gas (our estimate from the 107.3 eV that Ozaki et al., 2016 give for Si 2p, which we take for the doublet's centre). ", "known_errors": "Our lab check was on OH, water and small molecules on oxides, half of them on TiO₂. r²SCAN missed 14 measured shifts between two lines of one element in one sample by 0.30 eV on average, or 11% of their mean size (HSE06 by 0.31 eV and PBEsol by 0.29 eV), and by 1.1 at most, and had the right sign in 14 of the 14 of 0.2 eV or more. It missed 4 distances between lines of unlike elements by 0.34 eV on average, or 0.16% (HSE06 by 0.26 eV and PBEsol by 0.53 eV), and by 0.5 at most. That met our own marks. It had no case like this one, with such a species on this sort of substrate, so these values' errors may be larger. A transition metal's own line in a compound is less sure: r²SCAN missed 6 measured shifts of Ti, Cr, Fe and Co between gases by 0.45 eV on average, or 18% (HSE06 by 0.30 eV). The scale of Hf is set in a metallic crystal, and carries over to other materials less well. On such scales r²SCAN's binding energies of gases were off from measurements by -0.1 to +0.1 eV for Sn, -1.2 to -0.3 eV for Ti, -1.1 to -0.3 eV for Cr, +0.3 to +0.4 eV for Fe and +0.2 to +0.9 eV for Co (at most 0.3%), and no other element was tested. A distance between such a line and another element's has that error too, and shifts between like compounds should be surer. On the molecules by which we chose the PAW files, r²SCAN's shifts differed on average from those of all-electron PySCF, whose whole core relaxes, by 0.04 eV for Hf (2%; 3 molecules; 0.25 eV in the final-state part alone), 0.04 eV for N (1%; 8 molecules; 0.02 eV in the final-state part alone), 0.05 eV for C (1%; 10 molecules; 0.03 eV in the final-state part alone), 0.03 eV for O (2%; 8 molecules; 0.05 eV in the final-state part alone) and 0.18 eV for Si (7%; 6 molecules; 0.11 eV in the final-state part alone). In tests on a few insulators and semiconductors, a line moved by 0.03 eV on average and 0.16 at most with the holes twice as far apart, at the same coverage (21 holes, in PBEsol); by 0.03 eV on average and 0.10 at most with a thicker slab (9 holes, in PBEsol); by 0.01 eV on average and 0.08 at most with a finer k-mesh (15 holes, in PBEsol); by 0.03 eV on average and 0.13 at most with a cutoff of 600 eV and exact projectors (9 holes, in r²SCAN). Between our thin slabs of one compound, the distance of the substrate's own lines from each other varies by up to about 0.4 eV (0.7 in SrTiO₃). No shift of a surface species from a free molecule was checked against measurements, and such a one also has the error of the face's vacuum level. The lines are for this coverage, and include the field of the species in the other cells. In three PBEsol tests outside metals, a quarter of the coverage moved a line by 0.14 to 0.37 eV, or 14 to 27% of the species' change to the vacuum level. A line also depends on its structure: bonds 0.02 Å shorter moved one molecule's Hf 4f by 0.22 eV.", "substrate": {"about": "Its own lines are of a hole on one atom near the clean slab's middle, which is only 4 Å under its outermost atoms, moved by their initial-state shifts to the mean of that element's atoms there.", "binding_energy_eV": {"Si 2p3/2": {"r²SCAN": 108.64, "HSE06": 108.69, "PBEsol": 108.4}, "O 1s": {"r²SCAN": 537.97, "HSE06": 537.95, "PBEsol": 537.94}}, "electronic_permittivity_in_the_slab's_middle_in_r²SCAN": 2.2, "change_of_the_vacuum_level_from_the_clean_face's_in_r²SCAN_eV": -0.49}, "lines": [{"line": "Hf 4f7/2", "atom": "Hf1", "which_is": "Hf in C10H26HfN3, bonded to 3 N, and to 2 O of the surface", "atoms_like_it_with_itself": 1, "bond_lengths_ang": {"N": [2.02, 2.04, 2.11], "surface O": [1.98, 2.49]}, "height_over_the_clean_face's_outermost_heavy_atom_ang": 1.4, "binding_energy_eV": {"r²SCAN": 20.92, "HSE06": 20.93, "PBEsol": 20.61}, "shifts": [{"from": "free Hf(NEt2)4's Hf bonded to 4 N", "eV": {"r²SCAN": 0.87, "HSE06": 0.88, "PBEsol": 0.84}, "initial-state_part_in_r²SCAN_eV": 1.21, "final-state_part_in_r²SCAN_eV": -0.34}], "in_r²SCAN": {"bader_charge_without_and_with_the_hole_e": [2.44, 2.47], "species'_gain_of_bader_electrons_with_the_hole": 0.21, "correction_for_the_hole's_images_already_included_eV": 2.25}}, {"line": "N 1s", "atom": "N2", "which_is": "N in C10H26HfN3, bonded to H, C and Hf", "atoms_like_it_with_itself": 1, "bond_lengths_ang": {"H": [1.02], "C": [1.47], "Hf": [2.11]}, "hydrogen_bonds": ["accepted from O, 1.65 Å from the H"], "height_over_the_clean_face's_outermost_heavy_atom_ang": 1.6, "binding_energy_eV": {"r²SCAN": 403.08, "HSE06": 403.13, "PBEsol": 403.19}, "shifts": [{"from": "free Hf(NEt2)4's N bonded to 2 C and Hf", "eV": {"r²SCAN": 0.54, "HSE06": 0.52, "PBEsol": 0.46}, "initial-state_part_in_r²SCAN_eV": 0.74, "final-state_part_in_r²SCAN_eV": -0.2}], "in_r²SCAN": {"bader_charge_without_and_with_the_hole_e": [-1.33, -1.23], "species'_gain_of_bader_electrons_with_the_hole": 0.15, "correction_for_the_hole's_images_already_included_eV": 2.22}}, {"line": "C 1s", "atom": "C3", "which_is": "C in C10H26HfN3, bonded to 2 H, N and C", "atoms_like_it_with_itself": 5, "bond_lengths_ang": {"H": [1.1, 1.1], "N": [1.45], "C": [1.52]}, "height_over_the_clean_face's_outermost_heavy_atom_ang": 2.5, "binding_energy_eV": {"r²SCAN": 290.74, "HSE06": 290.77, "PBEsol": 290.75}, "shifts": [{"from": "free Hf(NEt2)4's C bonded to 2 H, N and C (the mean of 8 such atoms, at 290.67 eV in r²SCAN, which lie from 290.57 to 290.90)", "eV": {"r²SCAN": 0.07, "HSE06": 0.06, "PBEsol": 0.07}, "initial-state_part_in_r²SCAN_eV": 0.45, "final-state_part_in_r²SCAN_eV": -0.38}], "in_r²SCAN": {"bader_charge_without_and_with_the_hole_e": [0.43, -0.73], "species'_gain_of_bader_electrons_with_the_hole": 0.09, "range_of_the_like_atoms'_initial-state_shifts_from_this_one_eV": [-0.07, 0.35], "correction_for_the_hole's_images_already_included_eV": 2.29}}, {"line": "N 1s", "atom": "N4", "which_is": "N in C10H26HfN3, bonded to 2 C and Hf", "atoms_like_it_with_itself": 2, "bond_lengths_ang": {"C": [1.45, 1.46], "Hf": [2.02]}, "height_over_the_clean_face's_outermost_heavy_atom_ang": 2.6, "binding_energy_eV": {"r²SCAN": 402.65, "HSE06": 402.71, "PBEsol": 402.85}, "shifts": [{"from": "free Hf(NEt2)4's N bonded to 2 C and Hf", "eV": {"r²SCAN": 0.1, "HSE06": 0.09, "PBEsol": 0.11}, "initial-state_part_in_r²SCAN_eV": 0.56, "final-state_part_in_r²SCAN_eV": -0.46}], "in_r²SCAN": {"bader_charge_without_and_with_the_hole_e": [-1.3, -1.2], "species'_gain_of_bader_electrons_with_the_hole": 0.12, "range_of_the_like_atoms'_initial-state_shifts_from_this_one_eV": [0.0, 0.12], "correction_for_the_hole's_images_already_included_eV": 2.29}}, {"line": "C 1s", "atom": "C5", "which_is": "C in C10H26HfN3, bonded to 3 H and C", "atoms_like_it_with_itself": 5, "bond_lengths_ang": {"H": [1.09, 1.09, 1.09], "C": [1.52]}, "height_over_the_clean_face's_outermost_heavy_atom_ang": 1.6, "binding_energy_eV": {"r²SCAN": 289.91, "HSE06": 289.92, "PBEsol": 289.88}, "shifts": [{"from": "free Hf(NEt2)4's C bonded to 3 H and C", "eV": {"r²SCAN": -0.08, "HSE06": -0.08, "PBEsol": -0.1}, "initial-state_part_in_r²SCAN_eV": 0.45, "final-state_part_in_r²SCAN_eV": -0.53}], "in_r²SCAN": {"bader_charge_without_and_with_the_hole_e": [-0.03, -1.14], "species'_gain_of_bader_electrons_with_the_hole": 0.07, "range_of_the_like_atoms'_initial-state_shifts_from_this_one_eV": [-0.17, 0.26], "correction_for_the_hole's_images_already_included_eV": 2.24}}, {"line": "O 1s", "atom": "O6", "which_is": "surface O bonded to H and Si, and to Hf of the species", "atoms_like_it_with_itself": 1, "bond_lengths_ang": {"H": [0.97], "Si": [1.65], "species Hf": [2.49]}, "height_over_the_clean_face's_outermost_heavy_atom_ang": 0.0, "binding_energy_eV": {"r²SCAN": 538.81, "HSE06": 538.82, "PBEsol": 538.69}, "shifts": [{"from": "the substrate's own line", "eV": {"r²SCAN": 0.83, "HSE06": 0.86, "PBEsol": 0.75}, "initial-state_part_in_r²SCAN_eV": 0.81, "final-state_part_in_r²SCAN_eV": 0.02}], "in_r²SCAN": {"bader_charge_without_and_with_the_hole_e": [-1.48, -0.92], "correction_for_the_hole's_images_already_included_eV": 2.13}}, {"line": "O 1s", "atom": "O7", "which_is": "surface O bonded to Si, and to Hf of the species", "atoms_like_it_with_itself": 1, "bond_lengths_ang": {"Si": [1.59], "species Hf": [1.98]}, "height_over_the_clean_face's_outermost_heavy_atom_ang": -0.3, "binding_energy_eV": {"r²SCAN": 536.33, "HSE06": 536.31, "PBEsol": 536.36}, "shifts": [{"from": "the substrate's own line", "eV": {"r²SCAN": -1.64, "HSE06": -1.64, "PBEsol": -1.59}, "initial-state_part_in_r²SCAN_eV": -0.95, "final-state_part_in_r²SCAN_eV": -0.69}], "in_r²SCAN": {"bader_charge_without_and_with_the_hole_e": [-1.49, -0.84], "correction_for_the_hole's_images_already_included_eV": 2.13}}], "agreement_of_the_functionals": {"shifts_whose_sign_they_agree_on": 4, "shifts_whose_sign_they_disagree_on": 0, "other_shifts_within_0.1_eV_of_zero_in_one_or_more": 3, "their_mean_span": "0.05 eV, or 9% of the shifts' mean size"}, "clean_face's_top_atoms'_binding_energies_in_r²SCAN_eV": ["O bonded to H and Si, 0.3 Å deep: 538.52", "O bonded to 2 Si, 1.3 Å deep: 538.13", "O bonded to 2 Si, 1.9 Å deep: 538.04", "O bonded to 2 Si, 2.9 Å deep: 537.98"], "structure": {"about": "In Å, with z along the outward normal. The atoms with lines are numbered, and the rest of the species and the slab's nearest atoms follow.", "cell_ang": [[12.857, 0.0, 0.0], [-2.052, 12.692, 0.0], [0.0, 0.0, 25.0]], "atoms": ["Hf1 0.00 0.00 0.00", "N2 0.38 2.07 0.23", "C3 0.93 -2.78 1.14", "N4 -1.60 -0.03 1.24", "C5 -0.21 -3.25 0.25", "O6 2.11 0.04 -1.33", "O7 -0.95 -0.42 -1.69", "C 1.45 4.29 0.46", "C 1.56 2.88 -0.09", "H 2.32 4.89 0.17", "H 1.39 4.29 1.55", "H 0.56 4.79 0.07", "H 1.67 2.93 -1.17", "H 2.48 2.42 0.30", "H 0.00 2.37 1.12", "C -3.91 -0.41 0.35", "C -2.81 0.58 0.70", "C -1.75 -0.66 2.54", "C -2.06 0.32 3.67", "H -3.54 -1.17 -0.34", "H -4.30 -0.91 1.24", "H -4.75 0.11 -0.12", "H -3.19 1.35 1.38", "H -2.54 1.12 -0.22", "H -0.82 -1.18 2.76", "H -2.54 -1.43 2.51", "H -3.02 0.81 3.53", "H -2.09 -0.20 4.63", "H -1.29 1.09 3.72", "N 1.18 -1.36 0.96", "C 2.28 -0.84 1.77", "C 3.67 -1.37 1.40", "H -1.14 -2.72 0.48", "H -0.39 -4.32 0.38", "H 0.03 -3.08 -0.80", "H 0.70 -2.99 2.20", "H 1.82 -3.37 0.89", "H 2.09 -1.06 2.83", "H 2.29 0.25 1.68", "H 4.43 -0.94 2.05", "H 3.94 -1.11 0.37", "H 3.72 -2.46 1.50", "H 2.45 -0.83 -1.07", "Si -1.26 -1.00 -3.14", "Si 2.50 0.68 -2.80", "H -0.79 2.74 -0.72", "H -3.79 2.82 -1.34", "O 1.20 1.54 -3.17", "O -1.53 3.18 -1.29", "O -0.79 0.10 -4.25", "O -0.43 -2.37 -3.36", "O 2.74 -0.49 -3.87", "O 3.80 1.64 -2.68", "O 2.68 -3.49 -1.67", "O -2.81 -1.41 -3.40", "O 0.06 4.85 -2.68", "H 3.59 -3.48 -1.35", "O -5.34 -1.55 -2.68", "O 4.37 6.03 -1.66", "O -1.62 -4.71 -2.69", "Si -0.56 -3.95 -3.65", "O 0.91 -4.56 -3.37", "O -4.71 2.83 -1.65", "O 2.59 4.98 -3.35", "O -4.16 0.79 -3.26", "Si -0.01 1.51 -4.25"]}, "run_times": ["the ground state of a slab in VASP, in PBEsol and then r²SCAN and then HSE06, with its answer to a field (151 atoms): 1,839 s on 16 vCPUs (AMD EPYC).", "a core hole of a slab in VASP, in PBEsol and then r²SCAN and then HSE06, 7 runs (151 atoms): 1,071 to 1,841 s each on 16 vCPUs (AMD EPYC, Intel Xeon)."]}